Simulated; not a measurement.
{"material": "amorphous SiO₂/largely crystalline HfO₂ with an oxide layer of 50% Lu and 50% Pm", "family": "dipole layers between amorphous silica and largely crystalline hafnia", "design": {"dopant": "Lu", "codopant": "Pm", "share": 50}, "added_cations_1e14_per_cm2": {"Lu": 3.63, "Pm": 3.63}, "method": "Learned potentials made this structure. NEP89 quenched the two films, and PET-MAD relaxed them, and then, with every mass set to 25 u, melted the middle of the stack at 5000 K, held it at 3200 K for 4.5 ps, cooled it to 1400 K in 9 ps and then to 100 K, and relaxed it. r²SCAN in our DFT code at 500 eV (PAW, Γ point, dipole correction) then relaxed it for up to 12 steps, towards 0.12 eV/Å. Atoms tagged 0 stayed where the potentials put them, and those tagged 2 moved as one body. The undoped stacks' and crystalline oxides' values were calculated beforehand in our DFT code, with the same PAW files. A threshold shift is the vacuum step of a blank, which is the same stack with a layer of HfO₂, less this stack's. The learned potential is poor for open 4f shells, so it melted La in place of Pm, and only the DFT relaxation tells the two apart. There Pm is trivalent, with its 4f electrons held in the core, so their levels are left out of the gap.", "check_against_measurements": "This method missed its check: for six elements, differences between mean shifts were 0.32 V off, where 0.25 was allowed and predicting no change gives 0.44. That supports a large change's direction, and not its size. The other quantities are unchecked. No measured shift was compared for Lu. No measured shift was compared for Pm.", "limits": "There is no silicon channel, gate metal or fixed charge, and the layer was put at the interface by hand. The potentials have no explicit long-range electrostatics. PET-MAD's energies favour large dipoles more than r²SCAN's do, so it probably exaggerates differences between layers. The slab's free faces can set its gap. The melt's height is fixed by an assumed volume for each oxide, which the added thickness mostly repeats.", "note": "This is one small glass. Its step scatters from glass to glass by 0.6 to 1.2 V, depending on the layer, so only the mean of many is a prediction. A state's shares are as our DFT code divides it among the atoms, and another division would give other shares.", "caution": "Some of these results are doubtful; see the notes after them.", "zero_of_the_shifts": "The blank only adds HfO₂ to HfO₂, which should shift nothing, yet its vacuum step lies 0.26 ± 0.05 V from that of the stack with no layer, for an unknown cause. So the zero of these shifts is unsure by about that much, and those from the blank were mostly more negative than the measured ones.", "threshold_shift_of_all_cells_V": {"mean": -0.48, "standard_error": 0.073, "cells": 127, "mean_from_the_stack_with_no_layer": -0.215}, "r2SCAN": {"vacuum_step_hafnia_less_silica_eV": -2.158, "slab_gap_eV": 3.52, "highest_filled_state_shares": {"Si": 0.02, "O": 0.92, "Hf": 0.01, "Pm": 0.0, "Lu": 0.05}, "lowest_empty_state_shares": {"Si": 0.0, "O": 0.4, "Hf": 0.6, "Pm": 0.0, "Lu": 0.0}, "threshold_shift_V": 1.536, "largest_force_left_eV_per_angstrom": 0.088, "dopants": {"Lu": {"effective_coordination_number": 5.6, "oxygen_bond_angstrom": 2.238, "share_of_its_oxygens_on_Si": 0.63, "share_of_its_oxygens_on_Hf": 0.47}, "Pm": {"effective_coordination_number": 5.98, "oxygen_bond_angstrom": 2.392, "share_of_its_oxygens_on_Si": 0.54, "share_of_its_oxygens_on_Hf": 0.58}}, "Si_O_Si_bridges": 38, "oxygens_on_one_Si": 20, "O_O_bonds": 0}, "structure_from_the_learned_potentials": {"cell_angstrom": [10.5, 10.5, 30.0], "elements": "Si O O Si Si O O O O Si O O O Si O Si O Si O O O O Si O Si Si Si Si O O Si O O O Si Si Si Si O O O O Si O O O Si O O O O O O O O Si O O O O O O O O O Si O Si O Si O Si O O O Hf O O Hf O Hf Hf Hf O O Hf Hf O Hf O O O Hf O Hf O O O O O Hf Hf O O Hf O Hf O O O O O O Hf Hf O O Hf O O O O O Hf O Hf O O O Hf O Hf O O O Hf Hf O O Hf O O O O O Pm Pm Pm O O O O O O Lu Pm O Lu Lu Lu O O O O", "tags": "01111010111010101101110001110011001101001000010100111111110111100010000121221121212121122221121111212221221111211112212212112222221221121211212111111111111111111111", "positions_angstrom": [[6.169, 8.598, 8.851], [0.952, 10.156, 11.696], [10.073, 3.218, 10.038], [10.122, 0.541, 12.027], [6.652, 3.647, 13.694], [3.147, 6.063, 7.092], [1.628, 4.238, 11.758], [7.966, 6.501, 6.349], [5.507, 8.005, 10.201], [8.204, 5.605, 12.325], [3.974, 8.127, 18.936], [3.481, 0.656, 8.512], [5.92, 2.228, 13.37], [1.668, 5.991, 7.782], [8.299, 6.345, 13.757], [1.436, 3.488, 6.483], [3.507, 8.937, 11.496], [2.054, 9.098, 12.219], [7.749, 8.847, 9.043], [5.897, 9.99, 13.225], [5.067, 1.354, 10.496], [1.444, 7.598, 11.856], [9.06, 3.06, 6.829], [9.16, 4.525, 7.473], [2.323, 1.757, 8.7], [0.078, 4.292, 11.135], [3.152, 4.954, 12.016], [0.825, 7.138, 10.435], [2.502, 4.258, 5.47], [5.231, 5.897, 5.692], [8.713, 7.724, 9.834], [8.075, 3.386, 14.439], [0.892, 1.212, 9.221], [1.892, 6.64, 9.262], [4.537, 7.667, 11.456], [5.698, 0.774, 14.113], [6.396, 6.218, 6.836], [10.096, 8.057, 16.812], [6.425, 4.864, 7.773], [9.197, 1.808, 7.862], [9.43, 4.519, 12.254], [5.918, 7.503, 7.692], [6.14, 3.351, 7.196], [2.119, 2.193, 7.147], [5.834, 2.175, 8.266], [2.953, 2.788, 9.762], [3.899, 4.96, 6.119], [5.376, 7.382, 12.82], [10.445, 3.09, 5.888], [4.702, 3.563, 6.447], [9.068, 1.156, 16.819], [3.037, 1.447, 12.143], [0.04, 5.756, 10.51], [0.085, 1.899, 12.839], [3.69, 6.254, 11.224], [3.848, 2.278, 11.058], [4.196, 3.735, 11.711], [9.297, 0.818, 10.591], [7.493, 2.953, 6.314], [3.146, 5.125, 13.624], [8.114, 6.859, 11.157], [10.181, 8.312, 10.223], [2.97, 10.455, 17.472], [9.209, 6.753, 8.68], [0.376, 6.528, 6.862], [5.028, 0.92, 8.93], [9.114, 10.383, 13.144], [9.854, 1.72, 9.344], [5.696, 10.062, 8.43], [9.309, 6.097, 7.232], [1.32, 4.409, 7.843], [0.66, 2.912, 16.699], [7.374, 10.185, 22.712], [0.578, 2.571, 18.334], [2.12, 2.45, 24.478], [5.624, 3.821, 23.003], [0.782, 1.728, 15.562], [5.688, 9.705, 17.026], [3.876, 6.405, 24.105], [1.734, 6.578, 20.685], [2.124, 3.82, 23.005], [5.425, 7.755, 17.238], [9.123, 9.072, 23.005], [6.927, 1.445, 18.241], [5.627, 5.26, 24.529], [0.382, 2.017, 20.364], [0.416, 5.158, 20.176], [7.373, 7.66, 22.521], [0.376, 6.406, 24.105], [0.371, 7.658, 22.521], [9.124, 7.701, 24.478], [7.558, 9.312, 18.939], [3.256, 10.083, 19.394], [5.626, 0.01, 24.528], [3.734, 2.744, 20.315], [1.127, 5.355, 18.385], [6.751, 6.836, 18.53], [7.22, 4.246, 17.85], [2.121, 7.7, 24.48], [10.46, 8.474, 18.385], [2.123, 9.07, 23.007], [7.376, 6.406, 24.104], [3.869, 7.658, 22.522], [9.047, 9.01, 20.97], [0.374, 1.157, 24.103], [0.374, 10.184, 22.715], [0.229, 8.154, 20.294], [5.819, 9.043, 20.935], [2.15, 9.022, 20.787], [6.938, 0.714, 15.269], [0.37, 2.408, 22.519], [0.989, 8.496, 16.081], [4.23, 0.862, 14.917], [2.887, 4.813, 17.756], [7.337, 7.793, 20.289], [9.124, 0.01, 24.529], [3.868, 2.408, 22.519], [5.828, 5.046, 19.071], [0.376, 4.936, 22.716], [2.125, 0.009, 24.529], [1.897, 3.655, 20.858], [5.621, 2.451, 24.474], [4.665, 0.948, 19.702], [3.744, 6.989, 20.56], [2.127, 5.258, 24.53], [3.874, 1.157, 24.103], [9.121, 2.451, 24.474], [3.874, 4.935, 22.715], [5.622, 7.701, 24.477], [9.124, 3.822, 23.003], [9.461, 6.546, 20.228], [7.375, 1.158, 24.102], [3.873, 10.184, 22.715], [2.197, 1.146, 20.211], [9.756, 3.703, 16.466], [5.624, 9.072, 23.004], [2.653, 9.368, 15.694], [7.37, 2.41, 22.518], [5.597, 3.51, 20.652], [7.708, 10.266, 17.186], [9.125, 5.26, 24.529], [9.585, 3.678, 20.599], [7.375, 4.937, 22.713], [3.834, 7.814, 15.844], [3.765, 3.092, 18.325], [7.561, 8.613, 13.847], [7.003, 0.711, 20.454], [2.209, 2.552, 13.823], [9.232, 1.156, 19.867], [2.041, 3.736, 16.285], [5.861, 4.488, 14.837], [5.751, 6.35, 20.688], [8.874, 8.982, 16.146], [2.296, 9.393, 13.778], [8.122, 5.279, 15.869], [4.935, 1.519, 17.058], [3.739, 5.15, 19.68], [8.7, 2.714, 18.192], [4.773, 6.271, 14.502], [9.193, 1.598, 14.704], [4.635, 5.707, 17.335], [6.498, 7.14, 15.674], [6.885, 4.615, 12.37], [9.586, 6.566, 16.608]]}, "structure_after_r2SCAN": {"cell_angstrom": [10.5, 10.5, 30.0], "elements": "Si O O Si Si O O O O Si O O O Si O Si O Si O O O O Si O Si Si Si Si O O Si O O O Si Si Si Si O O O O Si O O O Si O O O O O O O O Si O O O O O O O O O Si O Si O Si O Si O O O Hf O O Hf O Hf Hf Hf O O Hf Hf O Hf O O O Hf O Hf O O O O O Hf Hf O O Hf O Hf O O O O O O Hf Hf O O Hf O O O O O Hf O Hf O O O Hf O Hf O O O Hf Hf O O Hf O O O O O Pm Pm Pm O O O O O O Lu Pm O Lu Lu Lu O O O O", "tags": "01111010111010101101110001110011001101001000010100111111110111100010000121221121212121122221121111212221221111211112212212112222221221121211212111111111111111111111", "positions_angstrom": [[6.169, 8.598, 8.851], [0.859, 10.198, 11.669], [10.057, 3.222, 10.045], [10.018, 0.557, 11.993], [6.575, 3.781, 13.568], [3.147, 6.063, 7.092], [1.587, 4.249, 11.77], [7.966, 6.501, 6.349], [5.476, 8.02, 10.19], [8.169, 5.7, 12.264], [3.741, 8.327, 18.773], [3.481, 0.656, 8.512], [5.777, 2.395, 13.259], [1.668, 5.991, 7.782], [8.2, 6.468, 13.685], [1.436, 3.488, 6.483], [3.431, 9.0, 11.402], [1.994, 9.168, 12.159], [7.749, 8.847, 9.043], [5.731, 10.147, 13.265], [5.038, 1.368, 10.495], [1.391, 7.651, 11.86], [9.06, 3.06, 6.829], [9.16, 4.525, 7.473], [2.323, 1.757, 8.7], [0.038, 4.323, 11.122], [3.127, 4.966, 11.987], [0.827, 7.165, 10.416], [2.502, 4.258, 5.47], [5.231, 5.897, 5.692], [8.736, 7.761, 9.8], [7.99, 3.464, 14.298], [0.892, 1.212, 9.221], [1.892, 6.64, 9.262], [4.47, 7.735, 11.422], [5.494, 0.984, 14.059], [6.396, 6.218, 6.836], [9.851, 8.333, 16.617], [6.425, 4.864, 7.773], [9.197, 1.808, 7.862], [9.395, 4.611, 12.233], [5.918, 7.503, 7.692], [6.14, 3.351, 7.196], [2.119, 2.193, 7.147], [5.834, 2.175, 8.266], [2.935, 2.806, 9.742], [3.899, 4.96, 6.119], [5.302, 7.507, 12.802], [10.445, 3.09, 5.888], [4.702, 3.563, 6.447], [8.908, 1.36, 16.729], [3.003, 1.556, 12.158], [0.044, 5.784, 10.498], [-0.028, 1.923, 12.788], [3.62, 6.322, 11.264], [3.834, 2.324, 11.047], [4.201, 3.822, 11.588], [9.23, 0.822, 10.549], [7.493, 2.953, 6.314], [3.122, 5.062, 13.606], [8.114, 6.945, 11.12], [10.21, 8.347, 10.148], [2.799, 10.686, 17.395], [9.209, 6.753, 8.68], [0.376, 6.528, 6.862], [5.028, 0.92, 8.93], [8.964, 10.404, 13.074], [9.854, 1.72, 9.344], [5.696, 10.062, 8.43], [9.309, 6.097, 7.232], [1.32, 4.409, 7.843], [0.483, 3.097, 16.551], [7.117, 10.475, 22.487], [0.425, 2.792, 18.186], [1.863, 2.74, 24.252], [5.367, 4.111, 22.777], [0.607, 1.881, 15.453], [5.433, 9.94, 16.943], [3.619, 6.695, 23.88], [1.465, 6.823, 20.469], [1.866, 4.11, 22.779], [5.218, 7.998, 17.087], [8.866, 9.361, 22.78], [6.721, 1.701, 18.093], [5.369, 5.549, 24.303], [0.185, 2.252, 20.186], [0.185, 5.411, 19.88], [7.115, 7.949, 22.295], [0.119, 6.696, 23.88], [0.114, 7.948, 22.295], [8.866, 7.991, 24.253], [7.313, 9.572, 18.776], [3.128, 10.318, 19.301], [5.368, 0.3, 24.302], [3.511, 3.02, 20.086], [0.972, 5.624, 18.123], [6.532, 7.075, 18.369], [7.062, 4.507, 17.718], [1.864, 7.99, 24.255], [10.176, 8.786, 18.182], [1.866, 9.36, 22.781], [7.118, 6.696, 23.879], [3.611, 7.948, 22.296], [8.799, 9.27, 20.76], [0.117, 1.447, 23.877], [0.116, 10.474, 22.489], [-0.02, 8.416, 20.074], [5.557, 9.353, 20.71], [1.888, 9.283, 20.591], [6.675, 1.006, 15.265], [0.113, 2.698, 22.293], [0.754, 8.764, 15.903], [4.014, 1.158, 14.842], [2.714, 5.052, 17.492], [7.098, 8.04, 20.091], [8.866, 0.299, 24.303], [3.61, 2.698, 22.294], [5.621, 5.272, 18.871], [0.118, 5.225, 22.49], [1.867, 0.298, 24.304], [1.658, 3.929, 20.642], [5.364, 2.741, 24.248], [4.506, 1.234, 19.548], [3.487, 7.18, 20.362], [1.869, 5.548, 24.304], [3.617, 1.447, 23.878], [8.864, 2.741, 24.249], [3.617, 5.224, 22.489], [5.364, 7.991, 24.251], [8.867, 4.112, 22.777], [9.226, 6.806, 19.986], [7.117, 1.448, 23.876], [3.616, 10.474, 22.49], [2.024, 1.395, 20.049], [9.6, 3.93, 16.359], [5.366, 9.362, 22.778], [2.466, 9.571, 15.617], [7.112, 2.7, 22.292], [5.35, 3.807, 20.486], [7.488, 10.532, 17.022], [8.868, 5.55, 24.303], [9.364, 3.937, 20.336], [7.118, 5.227, 22.487], [3.59, 7.979, 15.77], [3.635, 3.342, 18.09], [7.355, 8.683, 13.751], [6.798, 0.897, 20.232], [2.038, 2.669, 13.747], [9.005, 1.414, 19.752], [1.857, 3.903, 16.091], [5.863, 4.698, 14.712], [5.488, 6.607, 20.5], [8.626, 9.239, 15.917], [2.273, 9.514, 13.697], [8.008, 5.423, 15.715], [4.717, 1.659, 16.976], [3.503, 5.372, 19.433], [8.501, 2.952, 18.075], [4.622, 6.393, 14.475], [9.044, 1.649, 14.58], [4.493, 5.904, 17.097], [6.314, 7.427, 15.524], [6.846, 4.722, 12.239], [9.361, 6.835, 16.462]]}, "notes_on_the_results": {"known_limit": "Where our DFT code holds a lanthanide's 4f shell in the core, it uses pslibrary's PAW files with an added f projector. That projector was set by agreement with VASP, so a repeat in VASP isn't wholly independent. "}, "run_times": ["melt and quench of 2 cells with the learned potential PET-MAD, 64 runs (164 atoms): 2,799 to 5,466 s each on 4 vCPUs (AMD EPYC, Intel Xeon).", "r²SCAN relaxation in our DFT code, 128 runs (164 atoms): 192 to 1,588 s each on 16 vCPUs (AMD EPYC, Intel Xeon).", "HSE06 single point in our DFT code, 4 runs (164 atoms): 889 to 1,066 s each on 16 vCPUs (Intel Xeon)."]}